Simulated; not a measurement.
{"subject": "SiGe with Zn on 1.56% of the Si sites (3.7×10²⁰ cm⁻³)", "series": ["Dopants on 1.56% of the Si sites of SiGe (3.7×10²⁰ cm⁻³)", "Zn on Si in SiGe"], "host": {"name": "SiGe", "space_group": "F-43m", "conventional_vectors_ang": {"a": [5.547, 0.0, 0.0], "b": [0.0, 5.547, 0.0], "c": [0.0, 0.0, 5.547]}, "about": "Its lattice was relaxed beforehand in our DFT code, with r²SCAN. It's an ordered model of an alloy whose real crystals are usually disordered.", "conduction_edge_at": "0.83 of the way from Γ to X", "valence_edge_at": "Γ"}, "cell": {"about": "One neutral dopant in a periodic cell with the undoped lattice, so the dopants form an ordered array, all of them substitutional, with no pairs, clusters or compensating defects. It doesn't show whether so much can be dissolved, or how much of it would be active in a real sample. In particular, one neutral dopant can't form a negative DX centre by taking another's electron.", "formula": "Ge64Si63Zn", "nearest_dopants_apart_ang": 15.7, "vectors_ang": [[0.0, 11.094, 11.094], [11.094, 0.0, 11.094], [11.094, 11.094, 0.0]]}, "structure": {"method": "r²SCAN in VASP 6.6.1 (our patched build), on a k-mesh of 3×3×3, through Γ, with our own optimiser. PBEsol first relaxed 6 starts with no symmetry in a cell of 64 atoms: the dopant on its site, with its neighbours moved out or in, with a bond broken in either of two ways, and shaken. r²SCAN then relaxed the lowest few there, each with the symmetry that it nearly had, and the best once more with no symmetry and a bond stretched. The lowest, and up to three others that might be lower at this concentration, were then relaxed in this cell. A form with less symmetry is taken only if it's lower by about 0.03 eV. In r²SCAN, a dopant whose valence differs from the replaced atom's began with a moment, and unless one is given lost it, or was lower without it. A hybrid's own relaxation, which wasn't run, might trap a carrier that this leaves free.", "site": "Si site, beside 4 Ge", "point_group": "-43m", "keeps_the_site's_symmetry": true, "dopant's_move_ang": 0.0, "bonds_ang": ["Ge 2.398", "Ge 2.398", "Ge 2.398", "Ge 2.398"], "the_replaced_atom's_bonds_ang": ["Ge 2.402", "Ge 2.402", "Ge 2.402", "Ge 2.402"], "atoms_near_the_dopant_ang": ["Zn 0.000 0.000 0.000", "Ge 1.384 -1.384 1.385", "Ge 1.384 1.384 -1.385", "Ge -1.384 -1.384 -1.384", "Ge -1.384 1.385 1.385", "Si 2.768 2.768 -0.018", "Si -2.768 -2.768 -0.018", "Si 2.768 -0.018 2.768", "Si 0.018 -2.768 2.768", "Si -2.768 -0.018 -2.768", "Si 0.018 2.768 -2.768", "Si -0.018 2.768 2.768", "Si -2.768 0.018 2.768", "Si -2.768 2.768 0.018", "Si -0.018 -2.768 -2.768", "Si 2.768 0.018 -2.768", "Si 2.768 -2.768 0.018"]}, "lattice_strain": {"method": "r²SCAN in VASP 6.6.1 (our patched build): the doped cell's stress, less the undoped cell's and corrected for the plane waves' cutoff and the forces left on its atoms, over the host's stiffness. This is the strain that would free the cell, to first order, averaged over the dopant's orientations. It includes the free carriers' own effect. The bands below are at the undoped lattice, and the gap's further change is the undoped host's under this strain, in r²SCAN.", "known_error": "Against measured lattices, for 17 dopants in Si, Ge, diamond, GaAs, GaSb and two oxides, the median error in the strain over the dopants' density was 0.25 Å³, or 9%, with every sign right, which passed our check. In those oxides, Nb's in SrTiO₃ was 1% too large, and Sn's in In₂O₃ 37% too small. It has no layered host.", "mean_linear_strain_percent": 0.02, "linear_strain_over_the_dopants'_density_ang3": 0.55, "gap's_further_change_eV": 0.001}, "bands": {"method": "Each method is a self-consistent run in VASP 6.6.1 (our patched build) on the structure above, with a Gaussian smearing of 0.08 eV and no spin–orbit coupling. Our own script unfolds its orbitals by projecting them on the host's Bloch states. A doped cell's band edge is where most of the weight of the host's edge state has gone, so the dopant's own states may lie in the gap beyond it. Where the dopant splits degenerate states, an edge or valley is the mean of those that fold onto one k-point of the cell. Changes are from the same cell with no dopant, and an edge's own shift is against the mean potential at the cores of the host's atoms beyond the dopant's neighbours. A share on an atom is that of the weight within all the atoms' spheres. Carriers count as free where over half of their orbital (or 35%, if that gives a whole number of them) lies on the host's few states nearest the edge, or nearly all on its nearest dozen, and the edge itself holds some. Two filled orbitals that share one such state evenly count as one. The plane waves reach 430 eV, with the PAW files Ge_GW, Si_GW and Zn_GW. The undoped host's Fermi surface for that many carriers comes from fine k-meshes of its primitive cell, in the same method, at 0 K, and gives the rigid bands' values. The unfolded band's shift and slope at 4 pairs of k-points then give the values with the dopant, and those with the same carriers in a uniform background in its place. Those points lie away from the array's Bragg planes, on HSE06's surface for the nearest of 0.5, 1, 2 or 3 carriers in the cell. An ordered array also slows an orbital just by mixing in the host's states that it folds nearby, as a random alloy wouldn't. So the slope is divided by that which the same mixture of up to 14 of the nearest would have in the rigid bands. The Fermi level and the edges keep the array's repulsion between those states, except among nearly level ones, whose mean is taken. The optical mass is ne²/ε₀ωp², with ωp unscreened, so a measured plasma edge lies lower by about √ε∞. It has no enhancement by phonons. None of these functionals has the carriers' dynamical screening, which narrows a real doped crystal's gap, and only the hybrid has part of their exchange.", "known_error": "The masses missed our check against measured plasma energies: for 10 pairs of host and dopant, HSE06's median error was 32%, and the meta-GGAs' 19 to 34%. In HSE06, Mo in In₂O₃ got no mass, and counts as a miss. P in Ge was within 1%, Sn in In₂O₃ about 10% too light, C in GaAs 45% too heavy, and Nb in SrTiO₃ 65% too light. Two labs' masses for Al in ZnO themselves differ by a factor of 1.8. The rise of the absorption edge, or of the Fermi level over the valence edge, missed our check: for 10 donors in oxides and GaN, HSE06's was always above the measured one, by a median of 0.24 eV, or 82%, and the meta-GGAs' by 0.23 to 0.29 eV. It had the right order in 39 of the 41 pairs of one lab's samples that differ by over 0.05 eV. The gap's narrowing by carriers missed our check: for Si in β-Ga₂O₃ and Zn in GaAs, HSE06 gave only about 12% of that inferred from measurements, and the meta-GGAs about 5%. In our tests on F in ZnO and Al in Si, a cutoff of 620 eV with finer grids moved the meta-GGAs' change of gap, Fermi level and mass by at most 1%. For Al in 54 atoms of Si, a finer k-mesh moved HSE06's by 3%, 1% and under 1%. The array's shape matters. For 147 dopants in two shapes of cell, scaled to one concentration, r²SCAN's change of gap differed by a median of 0.012 eV (28% of it), and for one in ten by over 0.04 eV, or more than its own size. Between two shapes of cell, for 120 donors and acceptors in r²SCAN, the dopant's effect on the Fermi level differed by a median of 0.006 eV (2% of its depth), and for one in ten by over 0.04 eV (9%). Its effect on the mass differed by under 4% of the mass for nine in ten.", "r²SCAN, a meta-GGA": {"k_mesh": "3×3×3, through Γ", "spin": "It was started with a moment, and lost it.", "outcome": "Each dopant gives 2 free holes to the host's valence band, or 7.3×10²⁰ cm⁻³.", "undoped_gap_eV": 0.773, "gap_change_eV": -0.147, "conduction_edge": {"shift_eV": 0.042, "weight_kept_percent": 99, "on_the_dopant_percent": 0.3}, "valence_edge": {"shift_eV": 0.188, "weight_kept_percent": 77, "on_the_dopant_percent": 5.6, "split_between": [{"shift_eV": -0.362, "weight_percent": 22}, {"shift_eV": 0.188, "weight_percent": 77}]}, "next_valleys": [{"band": "conduction", "at": "L", "from_the_edge_when_undoped_eV": 0.421, "change_eV": -0.006}], "free_holes": {"undoped_in_a_uniform_background": {"gap_change_eV": 0.016, "fermi_level_below_the_valence_edge_eV": 0.295, "optical_mass_in_electron_masses": 0.313, "unscreened_plasma_energy_eV": 1.8}, "undoped_with_rigid_bands": {"fermi_level_below_the_valence_edge_eV": 0.296, "optical_mass_in_electron_masses": 0.312, "unscreened_plasma_energy_eV": 1.8, "states_at_the_fermi_level_per_eV_cm3": 4e+21}, "rigid_bands'_change_with_spin_orbit_coupling": {"fermi_level's_depth_eV": 0.055, "optical_mass_percent": 9}}, "notes": ["We couldn't follow the unfolded band at the sampled k-points, where the dopant mixes strongly with it or another band crosses it, so it's given no Fermi level or mass."]}, "TASK, a meta-GGA made for band gaps": {"k_mesh": "3×3×3, through Γ", "spin": "It was started with a moment, and lost it.", "outcome": "Each dopant gives 2 free holes to the host's valence band, or 7.3×10²⁰ cm⁻³.", "undoped_gap_eV": 1.106, "gap_change_eV": -0.157, "conduction_edge": {"shift_eV": 0.045, "weight_kept_percent": 98, "on_the_dopant_percent": 0.3}, "valence_edge": {"shift_eV": 0.202, "weight_kept_percent": 78, "on_the_dopant_percent": 5.5, "split_between": [{"shift_eV": -0.412, "weight_percent": 21}, {"shift_eV": 0.203, "weight_percent": 78}]}, "next_valleys": [{"band": "conduction", "at": "L", "from_the_edge_when_undoped_eV": 0.541, "change_eV": -0.009}], "free_holes": {"undoped_in_a_uniform_background": {"gap_change_eV": 0.018, "fermi_level_below_the_valence_edge_eV": 0.329, "optical_mass_in_electron_masses": 0.289, "unscreened_plasma_energy_eV": 1.87}, "undoped_with_rigid_bands": {"fermi_level_below_the_valence_edge_eV": 0.329, "optical_mass_in_electron_masses": 0.289, "unscreened_plasma_energy_eV": 1.87, "states_at_the_fermi_level_per_eV_cm3": 3.6e+21}}, "notes": ["We couldn't follow the unfolded band at the sampled k-points, where the dopant mixes strongly with it or another band crosses it, so it's given no Fermi level or mass."]}, "LAK, a meta-GGA made for gaps and bonding": {"k_mesh": "3×3×3, through Γ", "spin": "It was started with a moment, and lost it.", "outcome": "Each dopant gives 2 free holes to the host's valence band, or 7.3×10²⁰ cm⁻³.", "undoped_gap_eV": 1.111, "gap_change_eV": -0.176, "conduction_edge": {"shift_eV": 0.042, "weight_kept_percent": 99, "on_the_dopant_percent": 0.3}, "valence_edge": {"shift_eV": 0.218, "weight_kept_percent": 71, "on_the_dopant_percent": 7.0, "split_between": [{"shift_eV": -0.322, "weight_percent": 27}, {"shift_eV": 0.219, "weight_percent": 71}]}, "next_valleys": [{"band": "conduction", "at": "L", "from_the_edge_when_undoped_eV": 0.451, "change_eV": -0.007}], "free_holes": {"undoped_in_a_uniform_background": {"gap_change_eV": 0.015, "fermi_level_below_the_valence_edge_eV": 0.289, "optical_mass_in_electron_masses": 0.33, "unscreened_plasma_energy_eV": 1.75}, "undoped_with_rigid_bands": {"fermi_level_below_the_valence_edge_eV": 0.289, "optical_mass_in_electron_masses": 0.329, "unscreened_plasma_energy_eV": 1.75, "states_at_the_fermi_level_per_eV_cm3": 4.1e+21}}, "notes": ["We couldn't follow the unfolded band at the sampled k-points, where the dopant mixes strongly with it or another band crosses it, so it's given no Fermi level or mass."]}, "no_result": {"HSE06": "It wasn't run in this cell."}, "agreement": "The methods agree on the number of free carriers. At the undoped lattice the gap narrows in r²SCAN, TASK and LAK."}, "run_times": ["PBEsol relaxation of a doped cell in VASP, 6 runs (64 atoms): 169 to 328 s each on 8 vCPUs (AMD EPYC, Intel Xeon).", "r²SCAN relaxation of a doped cell in VASP (64 atoms): 637 s on 16 vCPUs (AMD EPYC).", "r²SCAN relaxation of a doped cell in VASP, 3 runs (64 to 128 atoms): 648 to 925 s each on 32 vCPUs (AMD EPYC).", "r²SCAN bands of the doped cell in VASP, 2 runs (128 atoms): 1,657 to 1,935 s each on 32 vCPUs (AMD EPYC, Intel Xeon).", "r²SCAN bands of the undoped cell in VASP (128 atoms): 2,594 s on 32 vCPUs (AMD EPYC).", "r²SCAN bands of the undoped cell with carriers in a uniform background in VASP (128 atoms): 1,472 s on 32 vCPUs (AMD EPYC).", "TASK bands of the doped cell in VASP (128 atoms): 3,118 s on 32 vCPUs (AMD EPYC).", "TASK bands of the undoped cell in VASP (128 atoms): 1,499 s on 32 vCPUs (AMD EPYC).", "TASK bands of the undoped cell with carriers in a uniform background in VASP (128 atoms): 1,476 s on 32 vCPUs (AMD EPYC).", "LAK bands of the doped cell in VASP (128 atoms): 3,116 s on 32 vCPUs (AMD EPYC).", "LAK bands of the undoped cell in VASP (128 atoms): 1,208 s on 32 vCPUs (AMD EPYC).", "LAK bands of the undoped cell with carriers in a uniform background in VASP (128 atoms): 2,907 s on 32 vCPUs (AMD EPYC).", "r²SCAN stress of the doped cell in VASP (128 atoms): 4,448 s on 32 vCPUs (Intel Xeon).", "r²SCAN stress of the undoped cell in VASP (128 atoms): 1,525 s on 32 vCPUs (AMD EPYC)."]}